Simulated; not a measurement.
{"formula": "Ca3Ru2Ge7", "space_group": "Cmmm", "property": "relaxed structure and formation energy", "method": {"name": "r²SCAN", "program": "dft", "known_error": "On alloys and other crystals with few anions or none in our tests, it missed measured formation enthalpies by 0.05 eV per atom and volumes by 1.5% on average. Its competing phases and elements may have used any of our builds. Put on one zero, their energies agreed within 0.13 meV per atom in nine of ten, but about one magnetic run in fifty ended in another state."}, "notes": ["A learned potential took the relaxation's first steps, and DFT finished it. No distortion of lower symmetry was looked for, except any that an order of spins or orbitals brings, so the crystal may be unstable against one.", "The hull is built from a list of measured and predicted phases of these elements, in the same method. Most of those were relaxed by a learned potential and then loosely by DFT, which in a few left the potential's cell as it was.", "In our tests the cohesive energies of 22 transition metals missed by 0.4 eV per atom on average, and a compound carries its elements' errors in proportion.", "The states at the Fermi level are averaged over about 0.1 eV.", "A label such as Ca1 counts that element's sites, in the structure's order.", "The formation energy is relative to fcc Ca, hcp Ru and diamond Ge.", "Our list of phases has no other structure of this formula, so none was compared."], "values": {"formation_energy_eV_per_atom": -0.425, "energy_above_hull_meV_per_atom": 103, "cohesive_energy_eV_per_atom": 4.26, "band_gap_eV": 0.0, "states_at_fermi_level_per_eV_per_atom": 0.4, "unenhanced_sommerfeld_coefficient_mJ_per_K2_per_mol_of_atoms": 0.93, "density_g_per_cm3": 5.76, "volume_Å3_per_atom": 19.96, "magnetic_order": "none", "dimensions_of_bonding": 3, "is_polar": false, "nearest_neighbours_Å": {"Ru–Ge": 2.4, "Ge–Ge": 2.59, "Ca–Ge": 2.97}, "neighbours": {"Ca1": "12 Ge (4 at 2.97, 4 at 3.05 and 4 at 3.13 Å) and 2 Ru at 3.26 Å", "Ca2": "10 Ge at 3.21 to 3.41 Å and 4 Ru at 3.37 Å", "Ru": "5 Ge (2 at 2.40, 1 at 2.41 and 2 at 2.46 Å) and 5 Ca (1 at 3.26 and 4 at 3.37 Å)", "Ge1": "8 Ge (4 at 3.04 and 4 at 3.06 Å) and 4 Ca at 3.05 Å", "Ge2": "1 Ru at 2.41 Å, 2 Ge at 2.59 Å and 6 Ca (4 at 3.21 and 2 at 3.34 Å)", "Ge3": "2 Ru at 2.40 Å (122° apart), 4 Ca (2 at 2.97 and 2 at 3.41 Å) and 6 Ge (4 at 3.05 and 2 at 3.06 Å)", "Ge4": "2 Ru at 2.46 Å (129° apart), 6 Ge (2 at 3.04 and 4 at 3.05 Å) and 4 Ca (2 at 3.13 and 2 at 3.25 Å)"}, "lowest_mixture_of_other_formulas": [{"formula": "Ru2Ge3", "space_group": "Pbcn", "share_of_atoms": 0.417, "formation_energy_eV_per_atom": -0.326, "structure_is_from": "the Materials Project"}, {"formula": "CaGe", "space_group": "Cmcm", "share_of_atoms": 0.333, "formation_energy_eV_per_atom": -0.757, "structure_is_from": "the Materials Project"}, {"formula": "CaGe2", "space_group": "R-3m", "share_of_atoms": 0.25, "formation_energy_eV_per_atom": -0.56, "structure_is_from": "the Materials Project"}], "energy_above_that_mixture_meV_per_atom": 103}, "structure": {"cell": {"a": 4.191, "b": 25.752, "c": 4.438}, "sites": [["Ca", "2a", 0, 0, 0], ["Ca", "4j", 0, 0.3177, 0.5], ["Ru", "4i", 0, 0.1267, 0], ["Ge", "2c", 0.5, 0, 0.5], ["Ge", "4i", 0, 0.2205, 0], ["Ge", "4i", 0, 0.4184, 0], ["Ge", "4j", 0, 0.0857, 0.5]], "relaxed_in": "r²SCAN", "before_relaxation": {"source": "a calculated one from the Alexandria database", "space_group": "Cmmm", "cell": {"a": 4.273, "b": 25.872, "c": 4.434}, "sites": [["Ca", "2a", 0, 0, 0], ["Ca", "4j", 0, 0.3176, 0.5], ["Ru", "4i", 0, 0.1267, 0], ["Ge", "2c", 0.5, 0, 0.5], ["Ge", "4i", 0, 0.2207, 0], ["Ge", "4i", 0, 0.4179, 0], ["Ge", "4j", 0, 0.0843, 0.5]]}}, "notes_on_the_results": {"notes": ["No lower state came from starting with parallel or opposed spins."]}, "run_times": {"relaxation_and_ground_state": ["The learned potential PET-MAD, first guess at the structure, which DFT may not use (12 atoms): 17 s on 4 vCPUs (Intel Xeon).", "r²SCAN single point, 6 runs (12 atoms): from 23 s (160 k-points, light settings) to 72 s (160 k-points, spin-polarised, light settings) on 4 vCPUs (Intel Xeon), summing to 4.0 min.", "r²SCAN single point, 6 runs: from 10 s (24 atoms, 80 k-points, spin-polarised, light settings) to 55 s (24 atoms, 144 k-points, spin-polarised, light settings) on 16 vCPUs, summing to 2.2 min.", "r²SCAN relaxation, 2 runs (12 atoms, 7 steps): 17 s (243 k-points) and 18 s (495 k-points) on 16 vCPUs.", "r²SCAN single point with band energies (12 atoms, 200 k-points, bands at 177 k-points): 28 s on 16 vCPUs (Intel Xeon).", "Together these used 70 vCPU-minutes."]}}